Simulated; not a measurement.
{"material": "amorphous C₅₅Si₄₅ at 2.660 g/cm³", "family": "covalent amorphous films", "design": {"base": "Si", "second": "C", "second_percent": 55, "third": null, "third_percent": 0, "fourth": null, "fourth_percent": 0, "packing": 101}, "nominal_atomic_percent": {"C": 55.0, "Si": 45.0}, "method": "One cell of this glass, which learned potentials quenched from the melt and DFT then relaxed. One cell's values scatter about the glass's. Springs hindered gas molecules from forming while it was hot, and where there is Si they also hinder any O from bonding to C or H. The density is an input. So fast a quench leaves far more dangling bonds than a real film has, and the composition may really crystallise or unmix. VASP then calculated the cells in r²SCAN+rVV10 at one k-point, without spin. A cell counts as relaxed if no force is over 0.15 eV/Å. A learned potential proposes how the ions follow a strain or a field, and directions in which it slides are pinned. That can leave one cell's modulus a fifth too high. The moduli are Voigt's averages, an upper bound. Neighbours are counted within 0.4 Å of the sum of their covalent radii but not across four-membered rings, and their means are over the atoms other than hydrogen. The mean bond length averages each kind of bond's median, and leaves out bonds to hydrogen. The formation energy is from the elements' crystals and molecules, whose runs had their own cutoff and k-meshes, with no correction. The electrons' responses are plain r²SCAN's. The spectrum is of independent electrons on a finer mesh, with the empty bands raised by HSE06's shift. The index is at 633 nm, from ε∞ in a finite field, with that spectrum's dispersion. A defect's absorption can pull a cell's index below √ε∞.", "check_against_measurements": {"summary": "Against measurements on deposited films, at their measured densities, this method's mean error, and its root-mean-square error in a change, were: Young's modulus 15% high and 31% (9 cases, and 4 with no value); index 31% high and 76% (10 cases, and 7 with no value); dielectric constant κ 4% low and 23% (13 cases, and 1 with no value). Over amorphous materials of all sorts, they were 1% high and 2% for 50 bond lengths, and 1% high and 13% for 53 coordination numbers. The index did no better than predicting no change. No formation energy or thermal conductivity was compared.", "properties": {"Young's modulus": {"bar": "missed, with an error in a change of 31%, against a bar of 22% and 143% for predicting no change", "least_change_taken_as_resolved": "37%"}, "dielectric constant κ": {"bar": "missed, with an error in a change of 23%, against a bar of 15% and 40% for predicting no change", "least_change_taken_as_resolved": "27%"}, "mean bond length": {"bar": "missed, with an error in a change of 2.7% among films, against a bar of 2% and 22% for predicting no change", "least_change_taken_as_resolved": "4%"}, "mean coordination number": {"bar": "missed, with an error in a change of 13% (15% among films), against a bar of 10% and 69% for predicting no change", "least_change_taken_as_resolved": "17%"}}, "failed": {"refractive index": "an error in a change of 76%, against a bar of 3.5% and 18% for predicting no change"}}, "atoms_in_the_cell": {"C": 55, "Si": 45}, "density_g_per_cm3": 2.66, "youngs_modulus_gpa": 275.019, "mean_coordination": 3.82, "mean_bond_length_angstrom": 1.898, "formation_energy_ev_per_atom": 0.242, "pressure_gpa": -11.865, "static_dielectric_constant": 11.836, "refractive_index": 2.965, "bulk_modulus_gpa": 127.162, "shear_modulus_gpa": 120.671, "electronic_dielectric_constant": 7.705, "hse06_gap_between_levels_at_gamma_ev": 1.046, "failures": [], "structure_from_the_learned_potential": {"cubic_cell_side_angstrom": 10.631, "positions_angstrom": {"C": [[0.649, 2.018, 6.455], [9.23, 10.602, 10.033], [5.325, 10.272, 8.592], [4.272, 2.103, 0.777], [8.679, 8.159, 1.106], [0.442, 5.761, 0.975], [8.773, 8.202, 4.584], [2.902, 4.228, 2.494], [9.038, 7.004, 7.574], [5.681, 4.903, 1.25], [5.984, 2.184, 6.357], [3.269, 8.518, 8.518], [3.944, 9.57, 0.946], [6.666, 0.156, 1.479], [5.716, 7.183, 10.278], [8.75, 1.95, 4.867], [1.067, 8.493, 10.298], [0.395, 9.903, 8.041], [6.181, 3.661, 4.401], [8.657, 10.549, 6.691], [3.297, 6.844, 1.607], [5.797, 9.483, 5.149], [10.432, 2.776, 0.168], [4.939, 10.258, 4.036], [8.701, 2.69, 8.123], [1.096, 7.251, 6.694], [2.16, 0.817, 2.886], [7.871, 2.864, 1.557], [0.596, 4.645, 8.513], [6.007, 3.545, 5.78], [6.43, 6.378, 5.559], [5.609, 2.598, 3.548], [1.264, 2.297, 0.355], [0.069, 3.469, 3.121], [1.584, 0.887, 0.123], [0.839, 9.871, 4.902], [9.468, 0.528, 2.575], [8.389, 5.225, 10.306], [5.561, 0.888, 9.058], [7.492, 2.48, 0.035], [5.884, 4.232, 8.577], [0.838, 7.075, 3.478], [8.601, 7.828, 8.601], [0.881, 8.378, 2.377], [3.634, 5.442, 7.034], [3.502, 0.688, 5.965], [8.357, 5.676, 2.824], [3.737, 8.426, 7.256], [9.933, 4.546, 5.995], [8.791, 5.168, 5.527], [3.232, 4.762, 10.079], [6.084, 7.84, 2.766], [8.4, 0.861, 3.86], [3.64, 7.255, 4.612], [3.233, 2.682, 8.288]], "Si": [[7.563, 3.846, 9.262], [4.794, 9.856, 6.777], [5.208, 6.751, 1.473], [0.539, 10.27, 3.072], [7.57, 4.699, 1.387], [8.006, 7.536, 2.805], [8.478, 10.125, 1.101], [10.332, 3.309, 7.499], [1.733, 2.784, 2.486], [10.258, 2.973, 4.897], [10.574, 7.687, 0.904], [4.608, 3.512, 2.072], [2.634, 4.588, 8.313], [2.421, 8.39, 1.13], [2.427, 1.781, 6.949], [5.454, 5.087, 6.776], [8.204, 6.914, 5.901], [4.666, 8.865, 9.81], [10.295, 4.675, 10.297], [5.087, 5.236, 10.027], [3.09, 0.596, 1.176], [9.049, 1.811, 9.809], [0.513, 10.294, 9.918], [5.428, 7.641, 4.583], [2.985, 6.97, 6.278], [2.996, 2.868, 10.198], [0.029, 0.153, 6.413], [9.082, 9.641, 8.354], [1.389, 8.373, 8.395], [5.411, 9.606, 2.287], [7.034, 1.602, 2.716], [5.97, 1.349, 0.166], [7.359, 5.068, 4.38], [5.16, 2.475, 8.068], [2.699, 6.5, 3.344], [10.376, 5.45, 2.734], [2.395, 5.36, 0.999], [7.836, 7.135, 10.205], [2.831, 10.486, 4.441], [10.578, 5.903, 7.254], [5.003, 1.333, 4.872], [7.959, 1.715, 6.584], [9.654, 2.424, 1.896], [7.894, 9.85, 5.063], [0.276, 8.072, 5.005]]}}, "structure_relaxed_by_dft": {"cubic_cell_side_angstrom": 10.631, "positions_angstrom": {"C": [[0.674, 2.034, 6.455], [9.193, 10.578, 10.022], [5.325, 10.281, 8.555], [4.318, 2.056, 0.701], [8.681, 8.135, 1.126], [0.452, 5.729, 1.015], [8.783, 8.219, 4.569], [2.919, 3.995, 2.35], [9.007, 7.015, 7.611], [5.697, 4.872, 1.241], [5.975, 2.203, 6.338], [3.262, 8.48, 8.548], [3.938, 9.558, 0.933], [6.667, 0.131, 1.471], [5.725, 7.177, 10.301], [8.68, 2.003, 4.84], [1.027, 8.456, 10.296], [0.387, 9.893, 8.049], [6.103, 3.706, 4.377], [8.67, 10.576, 6.664], [3.294, 6.844, 1.638], [5.813, 9.52, 5.15], [10.465, 2.738, 0.096], [4.891, 10.254, 4.022], [8.705, 2.704, 8.111], [1.028, 7.24, 6.693], [2.162, 0.811, 2.867], [7.929, 2.845, 1.541], [0.623, 4.632, 8.539], [5.965, 3.59, 5.757], [6.448, 6.399, 5.613], [5.614, 2.577, 3.516], [1.271, 2.212, 10.617], [0.105, 3.438, 3.18], [1.574, 0.859, 0.03], [0.853, 9.885, 4.913], [9.491, 0.505, 2.568], [8.412, 5.217, 10.327], [5.617, 0.89, 9.036], [7.513, 2.478, 0.035], [5.9, 4.259, 8.564], [0.803, 7.127, 3.497], [8.535, 7.835, 8.63], [0.875, 8.391, 2.384], [3.623, 5.48, 7.039], [3.498, 0.688, 5.966], [8.371, 5.656, 2.837], [3.661, 8.474, 7.243], [9.89, 4.577, 6.023], [8.801, 5.218, 5.495], [3.235, 4.79, 10.12], [6.087, 7.825, 2.788], [8.387, 0.831, 3.842], [3.667, 7.315, 4.672], [3.263, 2.709, 8.276]], "Si": [[7.573, 3.86, 9.272], [4.759, 9.889, 6.762], [5.218, 6.722, 1.503], [0.523, 10.26, 3.087], [7.594, 4.674, 1.396], [8.016, 7.525, 2.821], [8.468, 10.101, 1.1], [10.355, 3.317, 7.501], [1.815, 2.735, 2.861], [10.18, 2.943, 4.923], [10.561, 7.656, 0.923], [4.654, 3.421, 2.016], [2.658, 4.613, 8.327], [2.414, 8.384, 1.081], [2.446, 1.787, 6.961], [5.454, 5.112, 6.79], [8.22, 6.993, 5.891], [4.684, 8.867, 9.791], [10.309, 4.662, 10.304], [5.102, 5.249, 10.03], [3.122, 0.612, 1.117], [9.028, 1.793, 9.788], [0.43, 10.222, 9.913], [5.462, 7.671, 4.616], [2.944, 6.999, 6.311], [3.05, 2.904, 10.174], [0.046, 0.174, 6.426], [9.027, 9.66, 8.313], [1.385, 8.347, 8.4], [5.399, 9.592, 2.284], [7.061, 1.586, 2.711], [6.012, 1.317, 0.137], [7.346, 5.057, 4.385], [5.177, 2.487, 8.053], [2.656, 6.895, 3.366], [10.376, 5.423, 2.76], [2.398, 5.32, 1.092], [7.837, 7.117, 10.251], [2.847, 10.463, 4.444], [10.56, 5.884, 7.307], [5.006, 1.338, 4.876], [7.948, 1.739, 6.55], [9.723, 2.369, 1.888], [7.896, 9.877, 5.039], [0.225, 8.096, 5.03]]}}, "run_times": ["melt and quenches on learned NEPs in LAMMPS, and an anneal on PET-MAD-S 1.6, 6 runs (100 atoms): 4,954 to 5,126 s each on 4 vCPUs (AMD EPYC).", "r²SCAN+rVV10 relaxation in VASP, 5 runs (100 atoms): 253 to 1,039 s each on 16 vCPUs (AMD EPYC, Intel Xeon).", "r²SCAN response to a field in VASP, 3 runs (100 atoms): 652 to 1,876 s each on 16 vCPUs (AMD EPYC, Intel Xeon).", "r²SCAN+rVV10 force constants in VASP, 3 runs (100 atoms): 377 to 487 s each on 16 vCPUs (AMD EPYC, Intel Xeon).", "r²SCAN+rVV10 elastic constants in VASP, 5 runs (100 atoms): 421 to 759 s each on 16 vCPUs (AMD EPYC, Intel Xeon).", "HSE06 levels in VASP, 4 runs (100 atoms): 78 to 655 s each on 16 vCPUs (AMD EPYC, Intel Xeon).", "r²SCAN optical spectrum in VASP, 4 runs (100 atoms): 250 to 779 s each on 16 vCPUs (AMD EPYC, Intel Xeon).", "r²SCAN response to a field in VASP, with no result: 142 s on 16 vCPUs (AMD EPYC)."]}